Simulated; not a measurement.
{"formula": "ThTe3", "space_group": "P2_1/m", "property": "one free layer's structure and bands, and the energy to peel it off the crystal", "method": {"name": "r²SCAN+rVV10, with HSE06 for the gap that is marked so", "program": "dft", "known_error": "In our tests its exfoliation energies lay within the wide scatter of measurements for three crystals and 35% under the one measurement for a fourth, the gaps of 11 monolayers were on average a fifth narrower than tunnelling spectra give on a substrate (which itself narrows them), and the ionisation energies of three dichalcogenides were within 0.15 eV of the usual values on a substrate, so that with the narrow gaps their affinities came out 0.4 to 0.6 eV too large, while wide-gap BN's ionisation energy was 1.5 eV too small. Those tests were all without HSE06."}, "notes": ["X lies along the layer's a, and Y along its b.", "The layer's other figures leave out spin–orbit coupling.", "The shortest contact between the crystal's layers is Te–Te.", "The layer was relaxed with about 14 Å of vacuum between its images, keeping its symmetry, and wasn't tested for distortions or unstable vibrations. Its cell is converged to about 0.3% by its stress, with any steps made between relaxations in fixed cells.", "The space group and the ground state are the bulk crystal's, as are the sizes of the errors in the later notes, though their warnings about the method hold for the layer too.", "The remaining notes are on the crystal's structure and ground state.", "Without spin–orbit coupling, a narrow gap in r²SCAN+rVV10 of a compound of Sb, Te, Hg or Tl can be too wide as well as too narrow.", "With spin–orbit coupling a gap in r²SCAN+rVV10 is usually too narrow, so it needn't be nearer the real one than the gap without."], "caution": "Some of these results are doubtful; see the notes after them.", "structure": {"free_layer": {"layer_group_in_its_standard_setting": "pmmn", "cell": {"a": 4.41, "b": 6.236, "gamma": 90.0}, "columns": ["element", "x", "y", "height_Å"], "atoms": [["Th", 0.75, 0.25, -1.654], ["Th", 0.25, 0.75, 1.654], ["Te", 0.25, 0.0287, -3.52], ["Te", 0.25, 0.4713, -3.52], ["Te", 0.75, 0.75, -0.661], ["Te", 0.25, 0.25, 0.661], ["Te", 0.75, 0.5287, 3.52], ["Te", 0.75, 0.9713, 3.52]], "relaxed_in": "r²SCAN+rVV10"}, "bulk_crystal": {"cell": {"a": 6.216, "b": 4.414, "c": 10.506, "beta": 97.71}, "sites": [["Th", "2e", 0.2148, 0.25, 0.341], ["Te", "2e", 0.0549, 0.25, 0.8314], ["Te", "2e", 0.6137, 0.25, 0.8437], ["Te", "2e", 0.7351, 0.25, 0.4367]], "relaxed_in": "r²SCAN+rVV10", "starting_structure": "a calculated one from the Materials Project"}}, "values": {"exfoliation_energy_meV_per_Å2": 18.3, "exfoliation_energy_meV_per_atom": 63, "layer_band_gap_eV": 1.02, "layer_gap_is_direct": false, "layer_least_direct_gap_eV": 1.16, "layer_valence_top_at": "a point 0.3 of the way from Γ to Y", "layer_conduction_bottom_at": "Y", "layer_band_gap_hse06_eV": 1.33, "layer_band_gap_with_spin_orbit_eV": 0.85, "layer_ionisation_energy_eV": 5.84, "layer_electron_affinity_eV": 4.82, "layer_magnetic_order": "none", "layer_thickness_between_outermost_nuclei_Å": 7.04, "layer_strain_when_freed_percent": {"least": -0.1, "greatest": 0.3}, "layer_spacing_in_the_crystal_Å": 10.41, "shortest_contact_between_layers_Å": 4.31}, "ground_state": {"method": "r²SCAN+rVV10", "program": "dft", "energy_above_hull_meV_per_atom": 0, "magnetic_order": "none"}, "notes_on_the_results": {"notes": ["Where the edges lie is less sure than the gap, since other valleys may come close.", "In HSE06, by the DFT code, at the same positions and without spin–orbit coupling, the layer's gap is 1.33 eV, indirect by 0.18 eV. The crystal's gap in HSE06 is 1.00 eV.", "In the DFT code's r²SCAN+rVV10, the layer's gap is 0.85 eV with spin–orbit coupling and 1.01 eV without."]}, "run_times": {"this_property": ["r²SCAN+rVV10 single point, 7 runs (8 atoms): from 13 s (20 k-points, cell with vacuum) to 25 s (140 k-points) on 4 vCPUs (AMD EPYC), summing to 1.9 min.", "r²SCAN+rVV10 single point (8 atoms, 140 k-points): 10 s on 16 vCPUs (AMD EPYC).", "r²SCAN+rVV10 relaxation in a fixed cell, 4 runs (8 atoms, 35 k-points, cell with vacuum): from 10 s (5 steps) to 13 s (7 steps) on 16 vCPUs (AMD EPYC), summing to 43 s.", "r²SCAN+rVV10 single point with band energies, 2 runs (8 atoms, bands at 53 k-points): 12 s (20 k-points, cell with vacuum) and 12 s (18 k-points) on 16 vCPUs (AMD EPYC).", "r²SCAN+rVV10 single point with band energies, 10 runs (8 atoms): from 15 s (18 k-points, bands at 12 k-points) to 32 s (20 k-points, bands at 26 k-points, cell with vacuum) on 4 vCPUs (AMD EPYC), summing to 3.4 min.", "HSE06 single point with band energies (8 atoms, 30 k-points, bands at 3 k-points): 34 s on 32 vCPUs (AMD EPYC).", "HSE06 single point with band energies (8 atoms, 72 k-points, bands at 4 k-points): 35 s on 16 vCPUs (AMD EPYC).", "r²SCAN+rVV10+SOC single point with band energies, 2 runs (8 atoms, 18 k-points, cell with vacuum): 39 s (bands at 18 k-points) and 51 s (with a search for the band edges over many further k-points) on 16 vCPUs (AMD EPYC).", "Together these used 93 vCPU-minutes."]}}